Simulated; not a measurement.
{"material": "amorphous Hf₇₁Al₂₉ oxynitride with 10% N", "nominal_atomic_percent": {"Al": 10.48, "Hf": 25.66, "N": 6.39, "O": 57.47}, "how_its_cells_were_made": "The learned potential PET-MAD-S 1.6 cooled 6 melts of about 99 atoms (starting temperature 4100 to 4500 K) at 90 to 99 K/ps, with its pressure corrected to DFT's, to 45% of their starting temperature, and then to 300 K in a few ps. VASP, in r²SCAN+rVV10 without spin, then relaxed each glass's atoms and volume at 0 K. Springs kept the hot anions from pairing. So fast a quench leaves more disorder than a real glass has, and the composition may really crystallise or unmix.", "cell": "Number 1 of 6. One cell's values scatter about the glass's.", "atoms_in_the_cell": {"Al": 10, "Hf": 25, "N": 6, "O": 56}, "structure": {"method": "A learned potential's quench, last relaxed in r²SCAN+rVV10 by our DFT code.", "cubic_cell_side_angstrom": 10.52, "positions_angstrom": {"Al": [[8.98, 1.08, 5.53], [5.61, 10.42, 7.92], [2.78, 2.3, 7.1], [7.84, 2.37, 8.24], [5.17, 4.17, 8.07], [8.21, 8.99, 7.38], [1.44, 6.76, 5.12], [1.61, 5.59, 2.64], [2.8, 7.53, 1.21], [9.23, 6.25, 3.54]], "Hf": [[7.69, 3.65, 4.97], [9.51, 0.71, 2.41], [1.27, 9.95, 6.79], [6.23, 6.6, 2.61], [6.22, 6.57, 6.46], [0.18, 7.41, 8.94], [4.35, 4.6, 4.52], [8.2, 5.26, 9.36], [4.21, 1.17, 4.86], [2.06, 2.2, 1.66], [5.74, 7.7, 9.65], [9.57, 3.8, 2.04], [0.08, 1.83, 9.46], [7.25, 0.29, 0.05], [3.16, 6.62, 8.1], [9.75, 8.11, 1.28], [0.83, 2.57, 4.63], [4.93, 9.58, 2.24], [4.31, 1.78, 9.97], [0.49, 4.6, 7.61], [2.39, 9.58, 9.85], [4.42, 4.87, 0.69], [1.79, 9.38, 3.35], [5.77, 2.45, 2.37], [6.86, 9.8, 4.84]], "N": [[5.17, 4.63, 2.59], [10.51, 2.14, 0.98], [2.81, 0.62, 6.4], [9.39, 2.49, 3.83], [0.98, 8.24, 0.17], [5.79, 2.95, 4.6]], "O": [[4.48, 7.51, 2.04], [7.36, 8.15, 6.03], [5.84, 0.55, 3.51], [8.13, 4.86, 3.35], [8.47, 4.34, 0.56], [4.81, 7.72, 7.62], [7.67, 1.58, 1.64], [6.26, 9.05, 0.59], [2.95, 9.41, 1.46], [3.65, 7.72, 10.03], [9.48, 3.46, 8.67], [1.48, 5.81, 9.06], [6.92, 6.56, 8.45], [1.46, 2.85, 8.15], [3.1, 3.3, 0.35], [5.28, 0.76, 0.97], [8.26, 7.32, 2.56], [6.22, 8.55, 3.45], [5.49, 0.1, 6.17], [9.58, 5.91, 8.01], [4.41, 5.33, 9.16], [6.85, 3.86, 8.49], [7.56, 5.17, 6.13], [9.03, 7.1, 10.18], [1.6, 8.58, 5.24], [1.24, 0.96, 3.18], [1.72, 7.48, 2.74], [6.89, 9.28, 8.6], [6.3, 1.3, 8.87], [2.98, 3.0, 5.41], [5.51, 6.3, 4.56], [8.09, 10.46, 6.51], [10.29, 6.58, 4.79], [2.52, 5.6, 4.19], [10.37, 5.74, 2.19], [0.16, 0.93, 5.82], [8.72, 1.14, 9.25], [3.76, 2.07, 2.87], [8.9, 9.9, 0.82], [2.0, 8.4, 8.1], [2.45, 1.0, 0.04], [3.65, 9.98, 3.89], [4.21, 10.34, 9.01], [2.64, 5.72, 1.21], [0.2, 3.96, 5.79], [0.94, 0.15, 8.73], [4.66, 5.09, 6.65], [10.37, 9.4, 2.77], [5.55, 3.16, 0.37], [8.47, 0.12, 4.08], [6.16, 6.21, 0.49], [1.24, 3.73, 2.83], [4.19, 2.71, 8.09], [1.85, 6.04, 6.66], [9.89, 8.72, 7.63], [8.21, 2.39, 6.48]]}}, "density": {"method": "The volume that VASP's r²SCAN+rVV10 gave after the learned potential's quench.", "known_error": "It was 4% from the measured density (root mean square) in 45 oxide glasses and dense films.", "g_per_cm3": 8.15}, "thermal_conductivity": {"method": "Calculated by the harmonic theory of Allen and Feldman, in r²SCAN+rVV10 without spin, by our plane-wave PAW DFT code. That relaxed the cell's atoms again at its volume, to 0.003 eV/Å, and found its force constants by perturbation theory, at 500 eV and Γ. They were interpolated to 4×4×4 wavevectors, with the long-ranged forces of the Born charges. A mode's diffusivity sums its couplings to the others by the heat flux, and we gave that sum's delta function a Gaussian's standard deviation of 1.3 meV, which is four spacings of the lower half of the modes. The modes have Bose–Einstein statistics, and the structure is frozen at every temperature. Anharmonicity, the long free paths of sound waves, any electrons' heat and a film's interfaces are left out.", "known_error": "It usually reads low, and it failed its check on films. For about 55 bulk oxide glasses at room temperature, it gave a median 0.8 of the measured value, and 0.65 to 1.1 for eight in ten. About a quarter of those were measured as diffusivities, which we multiplied by our own heat capacities. For 19 oxide and nitride films the median was 0.8 too, but that range was 0.5 to 1.6, and it predicted the changes between one laboratory's films no better than assuming none. In–Zn and In–Ga–Zn oxides read 0.45 to 0.75, and no oxide of Hf or Zr could be checked. Other temperatures are nearly unchecked, and the cold values can be much lower still, as Si₃N₄'s was at 100 K.", "at_300_k_w_per_m_k": 0.804, "along_x_y_and_z_at_300_k_w_per_m_k": [0.794, 0.852, 0.766], "by_temperature_w_per_m_k": {"100 K": 0.357, "150 K": 0.512, "200 K": 0.637, "250 K": 0.733, "300 K": 0.804, "400 K": 0.896, "500 K": 0.948, "600 K": 0.98}}, "dielectric_response": {"method": "Perturbation theory in r²SCAN+rVV10 by our DFT code, on a shifted 2×2×2 mesh, with the ions' part from the harmonic modes at Γ. One soft mode can dominate that part in a cell.", "known_error": "These weren't themselves checked against measurements. In 356 oxide cells both constants were a median 2% above those of a method in VASP, whose static constant erred by about 25% against measured oxides. That one was 1.6 to 1.8 times too high for five of nine films with much La or Zr, and only 0.4 to 0.6 of the four highest measured constants, those of Nb₂O₅, SrTa₂O₆, LaLuO₃ and a bismuth borate.", "electronic_dielectric_constant": 4.25, "static_dielectric_constant": 16.8, "mean_born_charges_e": {"Al": 2.99, "Hf": 4.84, "N": -2.98, "O": -2.38}}, "run_times": ["r²SCAN+rVV10 relaxation, perturbation theory with a field and Allen–Feldman sums in our DFT code (97 atoms): 653 s on 16 vCPUs (AMD EPYC)."]}